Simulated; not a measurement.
{"formula": "C6H6", "space_group": "Pbca", "property": "spin–orbit splittings at the band edges", "method": {"name": "r²SCAN with spin–orbit coupling", "program": "dft", "known_error": "In our tests on 11 semiconductors with no atom heavier than tellurium, r²SCAN's split-off energies were typically 5% under the measured ones (in Carrier and Wei, arXiv:cond-mat/0403409), while its gaps are usually too narrow, and its spin splittings have had only one test against measurement (Sakano et al., arXiv:1205.3005)."}, "notes": ["The bands, and so the gap, were made self-consistent with spin–orbit coupling, with no atom moved.", "The crystal has an inversion, which with time reversal keeps every level twofold, so no band's spins are split.", "Coordinates of k are in the reciprocal axes of the conventional cell.", "The remaining notes are on the crystal's structure and ground state.", "In a crystal of molecules, the gap in r²SCAN+rVV10 was typically 35 to 45% narrower than by G₀W₀ in our tests."], "caution": "The crystal's structure or ground state is in some doubt; see the notes after the results.", "structure": {"cell": {"a": 6.575, "b": 7.322, "c": 9.195}, "sites": [["C", "8c", 0.0082, 0.0619, 0.1431], ["C", "8c", 0.1258, 0.6425, 0.455], ["C", "8c", 0.1341, 0.58, 0.5978], ["H", "8c", 0.015, 0.1094, 0.2547], ["H", "8c", 0.2233, 0.7544, 0.4215], ["H", "8c", 0.2398, 0.6418, 0.6737]], "relaxed_in": "r²SCAN+rVV10", "starting_structure": "a measured one from the Crystallography Open Database"}, "values": {"r²SCAN_gap_without_the_coupling_eV": 4.64, "r²SCAN_gap_with_the_coupling_eV": 4.64, "valence_top_at": "Γ", "conduction_bottom_at": "zone-boundary point k = (0.5, 0.5, 0.5)", "valence_spin_splitting_meV": 0, "valence_spin_splitting_coefficient_α_eV_Å": 0, "conduction_spin_splitting_meV": 0, "conduction_spin_splitting_coefficient_α_eV_Å": 0}, "measured": ["Measured: band gap 7.6 eV (lower end of the quoted range of measured gaps).", "Measured: band gap 8.0 eV (upper end of the quoted range of measured gaps).", "Measured: optical gap 4.7 eV (lowest singlet exciton)."], "ground_state": {"method": "r²SCAN+rVV10", "program": "dft", "energy_above_hull_meV_per_atom": 139, "magnetic_order": "none"}, "notes_on_the_results": {"notes": ["Without the coupling, neither edge is a threefold level that lies clear of the other bands, so no split-off energy is given.", "The remaining notes are on the crystal's structure and ground state.", "Its volume ends 10% smaller than in the measured structure from which it began. The calculation leaves out thermal and zero-point expansion.", "Another structure of this formula, one from the Materials Project in space group P-3m1, whose strongest bonds, judged by their lengths, form layers, lies 100 meV per atom below the crystal."]}, "run_times": {"this_property": ["r²SCAN single point (48 atoms, 24 k-points): 11 s on 4 vCPUs (Intel Xeon).", "r²SCAN single point (48 atoms, 96 k-points): 7 s on 16 vCPUs (AMD EPYC).", "r²SCAN single point with band energies, 2 runs (48 atoms, 24 k-points): 6 s (bands at 15 k-points) and 10 s (bands at 58 k-points) on 16 vCPUs (AMD EPYC).", "r²SCAN+SOC single point with band energies (48 atoms, 24 k-points, with a search for the band edges over many further k-points): 16 s on 16 vCPUs (AMD EPYC).", "Together these used 11 vCPU-minutes."]}}